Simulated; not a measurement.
{"film": "amorphous In–Ga–Zn oxide (In:Ga:Zn = 2:1:2)", "defect": "two H in an oxygen vacancy", "method": "Plane-wave PAW DFT in VASP 6.6.1, with the potentials In_d, Ga_d_GW, Zn, O and H, at 450 eV, in a periodic amorphous cell of about 72 metal atoms, made self-consistent at the one k-point (¼, ¼, ¼). Each run begins with a rough one in PBEsol, which in a charged cell gives a BRMIX warning, as it starts from neutral atoms. Every run is a single point at a structure that r²SCAN relaxed in our DFT code, in a cell that a learned potential had quenched. A defect's structure is a minimum from a search about one site. It needn't be the lowest there, nor its charge the stable one. The cell has one defect for about 100 O, and a uniform background cancels any charge. Its O are matched to the perfect film's by the least movement, which also names any vacant site, and a distance from the defect is from the nearest of that site and its H. r²SCAN and LAK are meta-GGAs, and HSE06 is a screened hybrid. A shift is a core electron's binding energy, as XPS sees it, less its element's mean in the perfect cell. An initial-state shift has no hole, and is that of the depth of r²SCAN's 1s level, for the metals too. A shift with the hole comes from the cost in total energy of taking an electron from one atom's O 1s, In 3d, Ga 2p or Zn 2p shell and out of the cell, while the valence electrons relax, without spin, and the atoms and the other core electrons are held. That cost less the 1s level's depth is set against its mean over eight O, or two atoms of that metal, drawn at random from the perfect cell, and the difference is added to the initial-state shift. A defect's cell is aligned with the perfect one on the levels of the half of the atoms that lie furthest from the defect. The atoms described are any hydroxyl's O, the nearest metal to any H on metal and, where electrons are trapped, the nearby metal or pair of metals whose spheres gain most s electrons in r²SCAN. Beside an H, those must also match the metals that hold the electrons in our DFT code. If that leaves no O or no metal, the most changed one is added, which is that within 4 Å whose 1s level the defect moves most, up or down. In, Ga and Zn count as bonded to O within 2.65, 2.35 and 2.5 Å, and to H within 2.45, 2.2 and 2.25, and H to O within 1.3.", "film's_making": "The film is modelled by 7 cubic, periodic and stoichiometric cells of 161 atoms, with no surface and no hydrogen of their own. A learned potential cooled each from a melt, at 10 K/ps from 1,900 to 700 K, at no pressure. 1 more of this film's cells was dropped for beginning to crystallise. r²SCAN relaxed the cells to zero pressure, though a cube keeps a shear stress of about 1 GPa, and aged them: it put a vacancy (neutral, and +2) or a proton at each O, or a hydride beside each metal atom, relaxed, undid that and relaxed again, and kept any form that was over 0.04 eV lower with no O–O or metal–metal bond. A wider search can still find lower ones. A sputtered or ALD film isn't made so, and its structure may differ.", "known_errors": "An initial-state shift can have the wrong sign beside a defect: in our first 450 or so defects, r²SCAN's hole added 0.4 to 1.0 eV at a hydroxyl, and took 0.3 to 1.0 eV from a metal with trapped electrons, 0.2 ± 0.1 from a hydride's metal and 0.1 ± 0.2 from an O beside a vacancy. Beside a charged defect that was alone, with no free carriers, the shifts would be roughly 0.2 eV higher for each positive charge and lower for each negative one, which can be 100% of them, and that isn't added. The few drawn atoms leave the zero of the shifts with a hole unsure by about 0.04 eV, or 8% of a shift of 0.5 eV. In five defects' cells, a cutoff of 600 eV or four k-points moved r²SCAN's shifts by at most 0.01 eV, or 2% of their mean size. Between gases, such shifts were within about 5% of those of PySCF with all electrons, though each metal had only two or three gases. No larger cell was tried, and no second code has repeated a film.", "lab_check": "Against hydroxyls' measured O 1s shifts in eight crystalline hydroxides and oxyhydroxides, r²SCAN's were 14% (0.16 eV) off on average, mostly too small, which passes our bar of 25%. LAK's and HSE06's were 12% off. In amorphous InGaZnO₄, ZnGa₂O₄ and ZnAl₂O₄, seven separations of O 1s from a metal's line, less the same in that metal's own oxide, were 92% (0.23 eV) off in r²SCAN, which misses that bar, though the sources themselves scatter by 0.1 to 0.3 eV. The shifts of metal–metal bonds in GaSe and InSe had the right sign and were 33% too small, but are too few for a test. No shift at a vacancy or a hydride was checked.", "series": "XPS shifts: pairs of H in oxygen vacancies in amorphous In–Ga–Zn oxide (In:Ga:Zn = 2:1:2)", "cell": {"name": "cell 3, site 116", "atoms_with_no_defect": "In28 Ga14 Zn28 O91", "side_Å": 12.62, "film's_density_g/cm³": 6.03}, "charge": "0", "hydrogen_is": "two H on metals", "metals_about_the_vacant_site_in_the_perfect_film": "In3Ga", "atoms_within_4_Å_of_the_defect_or_described_below,_by_their_numbers_in_this_cell,_xyz_in_Å": "the vacant site: -0.51 -0.99 -1.09; H 160: 0.00 0.00 0.00; H 161: -0.67 -1.28 -1.50; Ga 41: -1.56 -0.88 -2.68; In 21: 0.59 1.34 -1.16; In 1: -1.15 -0.93 1.16; O 120: 0.94 -0.62 2.19; Zn 59: 0.76 1.42 1.90; In 25: 1.08 -3.03 -0.89; O 124: -0.37 -2.94 0.62; O 79: 2.04 1.71 0.33; O 84: 0.95 -3.02 -2.88; O 105: -2.68 0.50 0.42; O 70: -1.85 -2.34 -3.81; O 87: -3.33 -0.47 -2.16; O 113: 1.66 0.16 -2.63; O 119: -0.59 2.66 0.98; O 101: -1.24 1.95 -1.86; O 107: -1.05 0.31 -4.07; O 73: -2.99 -2.27 0.52; Zn 57: 2.60 -1.30 1.58; Ga 36: -3.76 -0.78 -0.31; Zn 45: -2.02 -4.05 -0.04; O 82: 2.81 -2.02 -0.30; In 17: -2.47 2.54 -0.20; In 20: -0.63 -4.12 -3.69; Zn 46: 0.81 0.14 -4.48; O 132: -1.74 -0.78 3.10; Zn 69: 3.06 -1.15 -2.01; O 111: -1.65 -4.88 -1.82", "atoms": [{"line": "O 1s of atom 73", "is": "the most changed O within 4 Å", "neighbours_(and_how_many_O_each_metal_has)": "Ga at 1.87 Å (4 O), Zn at 2.07 Å (5 O), Zn at 2.10 Å (4 O), In at 2.36 Å (5 O)", "from_the_defect_Å": 3.22, "in_the_perfect_film": "Ga at 1.85 Å (4 O), Zn at 1.99 Å (5 O), In at 2.19 Å (6 O)", "moved_from_there_Å": 0.28, "initial-state_shift_in_r²SCAN_eV": -0.01, "of_which_the_change_from_the_perfect_film_eV": 0.51, "shift_with_the_hole_eV": {"r²SCAN": -0.12, "LAK": -0.12, "HSE06": -0.13}}, {"line": "In 3d of atom 21", "is": "the nearest metal to an H on metal", "neighbours": "O at 2.05, 2.11, 2.16 and 2.19 Å; H at 1.87 Å; nearest metal Zn at 3.07 Å", "from_the_defect_Å": 1.87, "in_the_perfect_film": "O at 2.07, 2.08, 2.13, 2.17 and 2.51 Å; nearest metal Zn at 2.99 Å", "moved_from_there_Å": 0.46, "initial-state_shift_in_r²SCAN_eV": 0.06, "of_which_the_change_from_the_perfect_film_eV": -0.22, "shift_with_the_hole_eV": {"r²SCAN": -0.13, "LAK": -0.15, "HSE06": -0.12}}, {"line": "Ga 2p of atom 41", "is": "the nearest metal to an H on metal", "neighbours": "O at 1.86, 1.89 and 1.90 Å; H at 1.53 Å; nearest metal In at 2.96 Å", "from_the_defect_Å": 1.53, "in_the_perfect_film": "O at 1.82, 1.86, 1.87 and 1.90 Å; nearest metal In at 2.96 Å", "moved_from_there_Å": 0.18, "initial-state_shift_in_r²SCAN_eV": 0.37, "of_which_the_change_from_the_perfect_film_eV": 0.11, "shift_with_the_hole_eV": {"r²SCAN": 0.2, "LAK": 0.23, "HSE06": 0.19}}], "other_atoms_within_4_Å": {"columns": "the atom (and its neighbours), its distance from the defect in Å, its initial-state shift in r²SCAN, and the change in that from the perfect film, in eV", "rows": ["In 1 (5 O and 1 H, was 6 O) 1.88 0.25 0.64", "O 120 (In2Zn2) 2.47 -0.31 -0.11", "Zn 59 (4 O) 2.49 0.17 0.06", "In 25 (4 O, was 5 O) 2.55 0.39 0.31", "O 124 (In3Zn) 2.59 0.86 0.35", "O 79 (In3Zn) 2.68 0.15 -0.01", "O 84 (In3) 2.75 -0.22 0.24", "O 105 (In2Ga) 2.76 -0.47 0.04", "O 70 (In2Ga, was In2GaZn) 2.80 -0.15 -0.10", "O 87 (Ga2Zn2) 2.86 0.50 0.06", "O 113 (In2Zn2) 2.89 0.17 0.02", "O 119 (In2Zn) 2.90 -0.53 0.10", "O 101 (In3) 2.96 -0.10 0.05", "O 107 (In2GaZn) 3.05 0.53 0.12", "Zn 57 (4 O) 3.31 -0.13 -0.38", "Ga 36 (4 O) 3.34 -0.04 0.10", "Zn 45 (4 O) 3.41 0.41 0.08", "O 82 (In2Zn2) 3.47 0.31 0.17", "In 17 (6 O) 3.55 -0.44 0.07", "In 20 (6 O) 3.59 -0.56 -0.01", "Zn 46 (4 O) 3.62 0.18 -0.16", "O 132 (In2Zn) 3.64 -0.33 0.05", "Zn 69 (4 O) 3.68 0.01 0.05", "O 111 (In2GaZn) 3.74 0.39 0.01"]}, "initial-state_shifts_in_r²SCAN_of_the_cell's_90_O": {"mean_change_from_the_perfect_film_of_the_15_within_4_Å_eV": 0.1, "greatest_eV": {"here": 0.86, "at_the_same_sites_in_the_perfect_film": 0.59}, "number_over_+0.8_eV": {"here": 1, "at_the_same_sites_in_the_perfect_film": 0}}, "mean_seconds_for_one_hole_on_16_vCPUs,_with_the_last_two_starting_from_r²SCAN's_orbitals": {"the start in PBEsol": 266, "r²SCAN": 484, "LAK": 541, "HSE06": 2946}, "run_times": ["r²SCAN ground state, with core levels and field gradients, in VASP, 2 runs (161 to 162 atoms): 564 to 696 s each on 16 vCPUs (AMD EPYC).", "single points with a core hole in r²SCAN, then LAK, then HSE06, in VASP, 3 runs (162 atoms): 3,840 to 4,740 s each on 16 vCPUs (AMD EPYC, Intel Xeon).", "LAK ground state, with core levels and field gradients, in VASP (162 atoms): 547 s on 16 vCPUs (Intel Xeon).", "HSE06 ground state, with core levels and field gradients, in VASP (162 atoms): 3,204 s on 16 vCPUs (AMD EPYC)."]}